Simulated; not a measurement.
{"formula": "Pt2IrSe6", "space_group": "C2/m", "property": "relaxed structure and formation energy", "method": {"name": "r²SCAN+rVV10", "program": "dft", "known_error": "On layered crystals in our tests, it missed measured formation enthalpies by 0.08 eV per atom and volumes by 1.9% on average. Its competing phases and elements may have used any of our builds. Put on one zero, their energies agreed within 0.13 meV per atom in nine of ten, but about one magnetic run in fifty ended in another state."}, "notes": ["The values with spin–orbit coupling rest on a further run, with no atom moved. All the others leave it out.", "The hull is built from a list of measured and predicted phases of these elements, in the same method. Most of those were relaxed by a learned potential and then loosely by DFT, which in a few left the potential's cell as it was.", "In our tests the cohesive energies of 22 transition metals missed by 0.4 eV per atom on average, and a compound carries its elements' errors in proportion.", "The states at the Fermi level are averaged over about 0.1 eV.", "A label such as Se1 counts that element's sites, in the structure's order.", "The formation energy is relative to fcc Pt, fcc Ir and trigonal Se.", "Our list of phases has no other structure of this formula, so none was compared."], "values": {"formation_energy_eV_per_atom": -0.38, "energy_above_hull_meV_per_atom": 53, "cohesive_energy_eV_per_atom": 4.39, "band_gap_eV": 0.0, "states_at_fermi_level_per_eV_per_atom": 0.31, "unenhanced_sommerfeld_coefficient_mJ_per_K2_per_mol_of_atoms": 0.73, "density_g_per_cm3": 8.94, "volume_Å3_per_atom": 21.79, "magnetic_order": "none", "formation_energy_with_spin_orbit_eV_per_atom": -0.38, "band_gap_with_spin_orbit_eV": 0.0, "states_at_fermi_level_with_spin_orbit_per_eV_per_atom": 0.31, "dimensions_of_bonding": 2, "is_polar": false, "nearest_neighbours_Å": {"Ir–Se": 2.48, "Pt–Se": 2.5}, "neighbours": {"Pt": "6 Se (1 at 2.50, 4 at 2.51 and 1 at 2.52 Å) [PtSe₆ octahedron, angles 84 to 95°]", "Ir": "6 Se (2 at 2.48 and 4 at 2.49 Å) [IrSe₆ octahedron, angles 85 to 95°]", "Se1": "1 Ir at 2.48 Å and 2 Pt at 2.51 Å", "Se2": "3 Pt (2 at 2.51 and 1 at 2.52 Å)", "Se3": "2 Ir at 2.49 Å and 1 Pt at 2.50 Å"}, "shortest_distances_of_other_pairs_Å": {"Pt–Pt": 3.69, "Ir–Ir": 3.69, "Pt–Ir": 3.7}, "lowest_mixture_of_other_formulas": [{"formula": "PtSe2", "space_group": "P-3m1", "share_of_atoms": 0.667, "formation_energy_eV_per_atom": -0.443, "structure_is_from": "the Materials Project"}, {"formula": "IrSe2", "space_group": "Pnma", "share_of_atoms": 0.333, "formation_energy_eV_per_atom": -0.414, "structure_is_from": "the Materials Project"}], "energy_above_that_mixture_meV_per_atom": 53}, "structure": {"cell": {"a": 15.522, "b": 3.688, "c": 6.925, "beta": 98.47}, "sites": [["Pt", "4i", 0.3337, 0, 0.6656], ["Ir", "2a", 0, 0, 0], ["Se", "4i", 0.161, 0, 0.0881], ["Se", "4i", 0.1702, 0, 0.5804], ["Se", "4i", 0.4956, 0, 0.7568]], "relaxed_in": "r²SCAN+rVV10", "before_relaxation": {"source": "a calculated one from the Alexandria database", "space_group": "C2/m", "cell": {"a": 16.783, "b": 3.776, "c": 6.761, "beta": 100.55}, "sites": [["Pt", "4i", 0.3337, 0, 0.6656], ["Ir", "2a", 0, 0, 0], ["Se", "4i", 0.1514, 0, 0.0798], ["Se", "4i", 0.1797, 0, 0.5882], ["Se", "4i", 0.4865, 0, 0.7495]]}}, "notes_on_the_results": {"notes": ["DFT reaches this structure both by itself and after a learned potential has taken the relaxation's first steps. No distortion of lower symmetry was looked for, except any that an order of spins or orbitals brings, so the crystal may be unstable against one.", "Through its 6 Se, Pt shares edges with 4 Pt and 2 Ir. Through its 6 Se, Ir shares edges with 4 Pt and 2 Ir.", "The strongest bonds, judged by their lengths, form layers, and the shortest contact between those is Se–Se at 3.54 Å.", "No lower state came from starting with parallel or opposed spins."]}, "run_times": {"relaxation_and_ground_state": ["The learned potential PET-MAD, first guess at the structure, which DFT may not use (9 atoms): 16 s on 4 vCPUs (AMD EPYC).", "r²SCAN+rVV10 single point, 4 runs (9 atoms): from 14 s (200 k-points, light settings) to 15 s (48 k-points, spin-polarised) on 4 vCPUs (AMD EPYC), summing to 58 s.", "r²SCAN+rVV10 single point, 7 runs (spin-polarised, light settings): from 9 s (9 atoms, 200 k-points) to 30 s (18 atoms, 96 k-points) on 16 vCPUs (AMD EPYC), summing to 2.1 min.", "r²SCAN+rVV10 relaxation, 4 runs (9 atoms): from 9 s (80 k-points, 5 steps) to 23 s (480 k-points, 4 steps) on 16 vCPUs (AMD EPYC), summing to 59 s.", "r²SCAN+rVV10 single point with band energies (9 atoms, 240 k-points, bands at 333 k-points): 15 s on 16 vCPUs (AMD EPYC).", "r²SCAN+rVV10 single point with density of states (9 atoms, 135 k-points, 1,080-point k-mesh for the density of states): 11 s on 16 vCPUs (AMD EPYC).", "r²SCAN+rVV10+SOC single point with density of states (9 atoms, 135 k-points, 1,080-point k-mesh for the density of states): 55 s on 16 vCPUs (AMD EPYC).", "Together these used 75 vCPU-minutes."]}}